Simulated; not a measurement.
{"formula": "WMo3Te2Se2S4", "space_group": "P3m1", "property": "orbital make-up of the electronic states", "method": {"name": "r²SCAN+rVV10, with Löwdin's projections of the states", "program": "our DFT code", "known_error": "In our tests on 61 crystals, our DFT code and VASP agreed within 0.05 eV on a centre and 1 point on a share nine times in ten, but another choice of orbitals often changes a share by 10 to 60% of itself, and typically moves a centre by 0.1 eV, or by 0.3 for an early metal's d and 0.7 for a metal's p."}, "notes": ["Our DFT code projects the states on free atoms' orbitals, made orthogonal by Löwdin's method, and our own script averages over energy, so counts and shares are approximate.", "A shell's centre is the mean energy of the middle 80% of its filled states, over all its element's atoms, and its marks are the means around their 10% and 90% points. Its count includes its share of the bonds, so a formally empty shell has one too.", "Energies are from the Fermi level, and states are counted down to −17 eV. A shell may have gaps between its marks, so its centre is a mean and needn't be a level. Weight in a distant band can pull a mark far out, and the centre too.", "Densities of states are of both spins, and are converged to about 5%, except beside narrow peaks and in dips. Those at the Fermi level are averaged over about 0.1 eV, so beside a steep edge they take in its tail.", "The rest of the states lies in shells that aren't named, such as most elements' outer s, or in no orbital, as between the atoms. Most metals' empty p shells aren't projected on, so their neighbours' counts and shares take in part of that weight.", "These states are calculated without spin–orbit coupling, which would split Se 4p, Te 5p and W 5d."], "caution": "The crystal's structure or ground state is in some doubt; see the notes after the results.", "structure": {"cell": {"a": 3.286, "c": 26.181}, "sites": [["W", "1a", 0, 0, 0], ["Mo", "1a", 0, 0, 0.5088], ["Mo", "1b", "1/3", "2/3", 0.243], ["Mo", "1b", "1/3", "2/3", 0.7654], ["Te", "1b", "1/3", "2/3", 0.4363], ["Te", "1b", "1/3", "2/3", 0.5814], ["Se", "1a", 0, 0, 0.1794], ["Se", "1a", 0, 0, 0.3065], ["S", "1a", 0, 0, 0.7073], ["S", "1a", 0, 0, 0.8235], ["S", "1b", "1/3", "2/3", 0.0583], ["S", "1b", "1/3", "2/3", 0.9417]], "relaxed_in": "r²SCAN+rVV10", "starting_structure": "a calculated one from the Alexandria database"}, "values": {"filled_shells": {"W 5d": {"electrons_per_atom": 4.9, "centre_eV": -4.41, "lower_mark_eV": null, "upper_mark_eV": -1.8}, "Mo 4d": {"electrons_per_atom": 5.3, "centre_eV": -3.43, "lower_mark_eV": -8.1, "upper_mark_eV": -1.1}, "Te 5s": {"electrons_per_atom": 1.8, "centre_eV": -11.63, "lower_mark_eV": -13.4, "upper_mark_eV": -6.0}, "Te 5p": {"electrons_per_atom": 4.0, "centre_eV": -3.61, "lower_mark_eV": -6.6, "upper_mark_eV": -0.9}, "Se 4p": {"electrons_per_atom": 4.2, "centre_eV": -4.04, "lower_mark_eV": -6.3, "upper_mark_eV": -1.9}, "S 3p": {"electrons_per_atom": 4.3, "centre_eV": -4.64, "lower_mark_eV": -6.9, "upper_mark_eV": -2.5}}, "states_at_the_fermi_level_per_eV_per_atom": 0.058, "mean_states_per_eV_per_atom_in_ranges_from_the_fermi_level": {"−1.5 to 0 eV": 0.26, "−0.3 to 0 eV": 0.077, "0 to 0.3 eV": 0.04, "0 to 1.5 eV": 0.58}, "shares_at_the_fermi_level_percent": {"Te 5p": 54, "Mo 4d": 38, "S 3p": 4, "the rest": 4}, "states_at_the_fermi_level_per_eV_per_atom_of_its_element": {"W 5d": 0.001, "Mo 4d": 0.087, "Te 5s": 0.0, "Te 5p": 0.19, "Se 4p": 0.0, "S 3p": 0.007}}, "ground_state": {"method": "r²SCAN+rVV10", "program": "our DFT code", "energy_above_hull_meV_per_atom": 58, "magnetic_order": "none"}, "notes_on_the_results": {"notes": ["Part of W 5d lies far down, among the s bands, which pull its lower mark down to −9.9 eV, so that isn't given as a value.", "Within 1.5 eV of the Fermi level the density of states, per eV and atom and averaged over about 0.1 eV, is highest (1.28) at +1.20 eV. Within 1.5 eV of the Fermi level it is lowest (0.033) at +0.05 eV.", "The remaining notes are on the crystal's structure and ground state.", "The crystal's relaxation moved far from the starting structure.", "The ground state's bands, in r²SCAN+rVV10, touch or overlap only slightly, and that functional can close a real gap."]}, "run_times": {"this_property": ["Our DFT code, r²SCAN+rVV10 single point with density of states (12 atoms, 432 k-points, 1,587-point k-mesh for the density of states): 52 s on 16 vCPUs (AMD EPYC)."]}}